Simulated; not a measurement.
{"formula": "AgBiVO5", "space_group": "P-1", "property": "altermagnetism and spin splitting", "method": {"name": "r²SCAN", "program": "dft", "known_error": "Its classing of a given order agreed with a second analysis for all 137 antiferromagnets in our tests, so it is as sure as the calculated order and structure."}, "notes": ["In the calculated order, spins are opposed in all of the Ag–Ag pairs at 3.49 Å and in none at 4.73 Å. The real crystal's pattern can be another.", "The values leave out spin–orbit coupling.", "The remaining notes are on the crystal's structure and ground state.", "r²SCAN can choose the wrong magnetic order, or give one to a crystal that really has none."], "caution": "The crystal's structure or ground state is in some doubt; see the notes after the results.", "values": {"is_altermagnet": false, "largest_spin_moment_within_a_sphere_μB": 0.41}, "structure": {"cell": {"a": 5.496, "b": 6.958, "c": 7.067, "alpha": 103.74, "beta": 113.06, "gamma": 98.73}, "sites": [["Ag", "2i", 0.188, 0.1431, 0.2754], ["Bi", "2i", 0.4087, 0.7455, 0.9878], ["V", "2i", 0.1529, 0.674, 0.3701], ["O", "2i", 0.0741, 0.4194, 0.2075], ["O", "2i", 0.1386, 0.2872, 0.6375], ["O", "2i", 0.2393, 0.9847, 0.9055], ["O", "2i", 0.2858, 0.8436, 0.2625], ["O", "2i", 0.3917, 0.7112, 0.6324]], "relaxed_in": "r²SCAN", "starting_structure": "a calculated one from the Open Quantum Materials Database"}, "ground_state": {"method": "r²SCAN", "program": "dft", "energy_above_hull_meV_per_atom": 56, "magnetic_order": "antiferromagnetic"}, "notes_on_the_results": {"notes": ["It isn't an altermagnet, since a translation takes one spin's atoms to the other's, which makes the two spins' bands the same at every k-point. None of the orders that were searched is one.", "The remaining notes are on the crystal's structure and ground state.", "The ground state's band edges weren't searched for again with spin–orbit coupling, so its gap with that may be too wide.", "Without a U, the gap in r²SCAN of a compound with moments on an open d shell can be several times too narrow."]}}